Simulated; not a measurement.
{"formula": "LiTiV2O6", "space_group": "P1", "property": "band gap", "method": {"name": "HSE06, without phonons or spin–orbit coupling", "program": "dft", "known_error": "In our tests on seven magnetic oxides of Ti or V, HSE06's gap was 0.9 to 2.2 eV wider than the measured one."}, "notes": ["The least direct gap is taken within one spin.", "HSE06's band edges were sought on its k-mesh, at points where the ground state's bands lie at or near their edges, and where its own levels pointed to a narrower gap. So a place that symmetry doesn't fix is usually taken from those bands, and is only rough.", "HSE06 can hold up moments and open a false gap in a compound that is really a metal, as many with one d electron or a mixed valence are.", "Coordinates of k are in the reciprocal axes of the conventional cell.", "The remaining notes are on the crystal's structure and ground state.", "r²SCAN+U can choose the wrong magnetic order, or give one to a crystal that really has none."], "values": {"band_gap_eV": 2.17, "gap_type": "indirect", "valence_top_at": "zone-boundary point k = (0.5, 0.5, 0.5)", "conduction_bottom_at": "near k = (0.53, 0.18, 0.28)", "least_direct_gap_eV": 2.27, "least_direct_gap_at": "zone-boundary point k = (0.5, 0, 0.5)", "sizes_of_the_largest_moments_within_atomic_spheres_μB": {"V": 1.5}}, "structure": {"cell": {"a": 4.962, "b": 4.988, "c": 5.383, "alpha": 62.99, "beta": 63.1, "gamma": 60.96}, "sites": [["Li", "1a", 0, 0, 0], ["Ti", "1a", 0.491, 0.5176, 0.4861], ["V", "1a", 0.2051, 0.2129, 0.3596], ["V", "1a", 0.7016, 0.7143, 0.8728], ["O", "1a", 0.1083, 0.8093, 0.6517], ["O", "1a", 0.3307, 0.5828, 0.1664], ["O", "1a", 0.4198, 0.1282, 0.6441], ["O", "1a", 0.5787, 0.926, 0.1684], ["O", "1a", 0.7936, 0.4452, 0.6485], ["O", "1a", 0.9334, 0.3268, 0.1727]], "relaxed_in": "r²SCAN+U (U = 1.4 eV on Ti and 1 eV on V)", "starting_structure": "a calculated one from the Alexandria database"}, "ground_state": {"method": "r²SCAN+U", "program": "dft", "energy_above_hull_meV_per_atom": 31, "band_gap_eV": 0.87, "magnetic_order": "ferromagnetic"}, "notes_on_the_results": {"notes": ["Both edges belong to the majority spin."]}, "run_times": {"this_property": ["HSE06 single point with band energies (10 atoms, 80 k-points, bands at 13 k-points, spin-polarised): 47 s on 16 vCPUs (Intel Xeon)."]}}